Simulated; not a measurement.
{"formula": "Bi3Se4", "space_group": "R-3m", "property": "dilute substitutional solute", "of": {"solute": "Fe"}, "method": {"name": "r²SCAN+rVV10 supercell, relaxed in a fixed cell and corrected for its strain", "program": "dft", "known_error": "In pure non-magnetic metals, plain r²SCAN missed 22 measured heats of solution by 0.13 eV on average and up to 0.5, 32 changes of volume by 0.6 Å³ and up to 3.8, with transition metals' the worst, and 18 bindings with a vacancy by 0.07 eV and up to 0.2, and all three heats at saturation were 0.3 to 0.7 eV too high; no compound was checked."}, "notes": ["One atom of Fe took the place of one of Se or Bi in a supercell of 49 atoms that repeats every 11.4 Å, and the atoms were relaxed in the fixed cell. Each of four unlike sites was calculated.", "An element's sites are numbered in the order in which the structure lists them.", "The values leave out spin–orbit coupling."], "structure": {"cell": {"a": 4.325, "c": 37.706}, "sites": [["Bi", "3a", 0, 0, 0], ["Bi", "6c", 0, 0, 0.4281], ["Se", "6c", 0, 0, 0.1313], ["Se", "6c", 0, 0, 0.2905]], "relaxed_in": "r²SCAN+rVV10", "starting_structure": "a calculated one from the Materials Project"}, "values": {"heat_of_solution_from_its_element_eV": null, "heat_of_solution_at_saturation_eV": null, "change_of_volume_Å3_per_solute_atom": null}, "ground_state": {"method": "r²SCAN+rVV10", "program": "dft", "energy_above_hull_meV_per_atom": 76, "magnetic_order": "none"}, "notes_on_the_results": {"notes": ["With the Fe on Se2, a check fails. It seems to shift the Fermi level of so small a supercell, which can make its energy far too high. So the numbers below are only as calculated, and none counts as a value.", "Its heat of solution on Se2 is −0.14 eV, counted from ferromagnetic bcc Fe (space group Im-3m), so dissolving it gives off heat. By these energies the host lies above a mixture of other phases, and so can't grow in equilibrium. The conditions that those would set stand in for its growth, with a chemical potential, counted from the element at 0 K, of −0.73 eV for Se. The heat would be 0.29 eV on Bi1, 0.44 eV on Bi2 and 1.04 eV on Se1. At saturation the heat on Se2 is −0.11 eV, with chemical potentials, counted from the elements at 0 K, of −0.03 eV for Fe and −0.73 eV for Se, in equilibrium with elemental Bi, solid Bi₂Se₃ from the Materials Project and solid FeSe from the Materials Project. With little or no cost even then, it may dissolve far beyond the dilute limit, or form a compound that isn't listed. The host lies 76 meV per atom above its competing phases of other formulas, and is taken as level with them for the chemical potentials, which is a convention: setting them by the host and some of those phases could move a heat by many times that much. r²SCAN puts the magnetic metal Fe too low in energy beside many of its compounds, so a heat that is counted from it may be some tenths of an eV too high, above all where the solute loses its moment.", "With the Fe on Se2, relaxing moves the nearest atoms: 6 Bi by 0.50 Å inwards on average. The Fe ends 0.13 Å off the site, and as nearest neighbours has 6 Bi at 2.50 to 2.63 Å. By the cell's stress and the host's bulk modulus, each atom of Fe would shrink the crystal by 24.7 Å³, or 85% of a mean atom's volume. For the fixed cell's strain, 0.05 eV has been taken off its energy there. For a large misfit, larger cells changed the heats by up to 0.2 eV in our three tests, and may change them by more. One Se lies 7.4 Å away, about as far as the supercell reaches, yet its bond to one Bi, which is 6.8 Å from the defect, goes from 2.85 to 2.99 Å. So the distortion may be that of the defect and its copies together, and a lone one's may differ. The Fe has next to no moment.", "On Bi1 the Fe would change the volume by −19.0 Å³, has a moment of 3.43 μB, and has 6 Se at 2.71 to 2.74 Å. On Bi2 it would change the volume by −16.5 Å³, has a moment of 3.29 μB, and has 6 Se at 2.50 to 3.54 Å. On Se1 it would change the volume by −23.9 Å³, ends 0.77 Å off the site, has a moment of 2.76 μB, and has 2 Se at 2.52 Å and 3 Bi at 2.69 to 2.75 Å.", "No site between the atoms was calculated. Each cell was relaxed again after the Fe had been pushed 0.3 Å off its place, so that no symmetry could hold it. That gained no more than 0.02 eV. A lower form may still have been missed. Zero-point motion and the entropy of vibrations are left out."]}, "run_times": {"this_property": ["Choice of a supercell: 3 s on 16 vCPUs (AMD EPYC).", "r²SCAN+rVV10 single point (7 atoms, 840 k-points): 48 s on 16 vCPUs (AMD EPYC).", "r²SCAN+rVV10 single point, 10 runs: from 34 s (7 atoms, 840 k-points) to 23 min (49 atoms, 120 k-points, spin-polarised) on 16 vCPUs (AMD EPYC), summing to 65 min.", "r²SCAN+rVV10 relaxation in a fixed cell, 16 runs (49 atoms, 18 k-points): from 43 s (5 steps) to 17 min (spin-polarised, 15 steps) on 16 vCPUs (AMD EPYC), summing to 88 min.", "Together these used 41 vCPU-hours.", "Its runs, timed or not, include those on the perfect crystal, but not any shared ones behind its elements' energies and its competing phases."]}}